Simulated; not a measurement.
{"formula": "In5SnSb3Te", "space_group": "P1", "property": "piezoelectric response", "method": {"name": "r²SCAN+rVV10, from the Berry phases and stresses of strained cells, the Born charges and the vibrations at Γ, at 0 K, with the response to a field in r²SCAN", "program": "dft", "known_error": "In our tests of r²SCAN on three crystals like wurtzite, d₃₃ was 2 to 20% from the measured one, and a soft crystal's coefficients, or those whose electrons' and atoms' parts largely cancel, can be much further off."}, "notes": ["The coefficients are the independent ones of one domain, in Voigt's notation, with x along a and y in the plane of a and b. e is for a held strain, and d for a free crystal.", "The values leave out spin–orbit coupling.", "The remaining notes are on the crystal's structure and ground state.", "Without spin–orbit coupling, a narrow gap in r²SCAN+rVV10 of a compound of Sb, Te, Hg or Tl can be too wide as well as too narrow."], "caution": "Some of these results are doubtful; see the notes after them.", "values": {"largest_longitudinal_e_C_per_m2": null, "largest_longitudinal_d_pC_per_N": null, "largest_shear_d_pC_per_N": null, "size_of_hydrostatic_d_pC_per_N": null, "largest_longitudinal_g_mV_m_per_N": null, "largest_thickness_coupling_k2_percent": null, "largest_shear_thickness_coupling_k2_percent": null, "largest_clamped_film_e31f_C_per_m2": null, "largest_harvesting_figure_GPa": null, "e_C_per_m2": null, "d_pC_per_N": null}, "structure": {"cell": {"a": 6.549, "b": 8.034, "c": 8.017, "alpha": 80.25, "beta": 65.87, "gamma": 65.92}, "sites": [["In", "1a", 0, 0, 0], ["In", "1a", 0.1793, 0.4049, 0.201], ["In", "1a", 0.3926, 0.8074, 0.385], ["In", "1a", 0.602, 0.1951, 0.5753], ["In", "1a", 0.7985, 0.6151, 0.7836], ["Sn", "1a", 0.0499, 0.1037, 0.2897], ["Sb", "1a", 0.2497, 0.5044, 0.49], ["Sb", "1a", 0.4368, 0.9036, 0.6896], ["Sb", "1a", 0.8452, 0.704, 0.0877], ["Te", "1a", 0.642, 0.3071, 0.8876]], "relaxed_in": "r²SCAN+rVV10", "starting_structure": "a calculated one from the Materials Project"}, "ground_state": {"method": "r²SCAN+rVV10", "program": "dft", "energy_above_hull_meV_per_atom": 10, "magnetic_order": "none"}, "notes_on_the_results": {"notes": ["The numbers that follow are only as calculated, and are too unsure to count as results. In r²SCAN+rVV10 the gap is only 0.08 eV, under our limit of 0.1 eV, below which the response to a field may not be converged.", "Piezoelectric stress coefficients, with x along a and y in the plane of a and b: e₁₁ = −0.06, e₁₂ = 0.26, e₁₃ = −0.24, e₁₄ = −0.14, e₁₅ = −0.01, e₁₆ = 0.00, e₂₁ = −0.30, e₂₂ = −0.01, e₂₃ = 0.03, e₂₄ = 0.00, e₂₅ = −0.15, e₂₆ = 0.19, e₃₁ = 0.15, e₃₂ = 0.01, e₃₃ = 0.00, e₃₄ = 0.00, e₃₅ = −0.17 and e₃₆ = −0.15 C/m².", "Elastic constants, with the atoms free and no field: C₁₁ = 59.2, C₁₂ = 34.0, C₁₃ = 33.7, C₂₂ = 68.7, C₂₃ = 25.2, C₃₃ = 68.3, C₄₄ = 18.0, C₅₅ = 26.7 and C₆₆ = 26.4 GPa, among others.", "The longitudinal e is largest in size along (x, y, z) = (0.62, −0.74, 0.24), at +0.39 C/m². Of that, +1.03 comes from the electrons with the atoms held, and −0.64 from the atoms' shifts.", "A plate's most nearly longitudinal thickness vibration has a coupling k² of up to 1.1%, with the plate's normal along (x, y, z) = (0.63, −0.74, 0.24). Along it, the static permittivity with the cell held is 19.7, and the stiffness against stretching is 78 GPa. A shear thickness vibration's k² is up to 2.3%, with the normal along (x, y, z) = (0.81, 0.55, −0.18). Its motion is along (x, y, z) = (−0.67, 0.70, −0.24), with an e of 0.26 C/m² in size and a stiffness at zero field of 16.4 GPa. The static permittivity along that normal is 19.4.", "In a film that its substrate holds in the plane, the transverse coefficient e₃₁,f, which is the charge on its faces for a stretch in the plane, is up to 0.50 C/m² in size, with the film's normal along (x, y, z) = (0.44, 0.84, −0.31). With that normal, e₃₁,f is −0.50 C/m² for a stretch along (x, y, z) = (0.90, −0.41, 0.18), against −0.16 for one across that. Of the −0.50, −0.98 comes from the electrons with the atoms held, and +0.48 from the atoms' shifts. The harvesting figure e₃₁,f²/ε is up to 1.4 GPa, with the normal along (x, y, z) = (0.44, 0.84, −0.32), where the film's relative permittivity is 19.8.", "In size, the largest longitudinal d is 7.0 pC/N, along (x, y, z) = (0.70, −0.69, 0.20). The largest voltage coefficient g of a plate with electrodes on its faces, which is d over the free crystal's permittivity, both along its normal, is 39.3 mV m/N, along (x, y, z) = (0.70, −0.68, 0.20). The largest shear coefficient of any cut is 15.1 pC/N in size, with the field along (x, y, z) = (0.77, 0.59, −0.25), and the shear in a plane that contains the field. The hydrostatic coefficient, which is the polarisation that an equal pressure on all sides gives, is 2.6 pC/N in size.", "The electrons' and the atoms' parts largely cancel, so e and the figures that follow from it are rough."]}, "run_times": {"this_property": ["r²SCAN+rVV10 finite-difference Γ-point phonons with their ground state (10 atoms, 144 k-points): 6.5 min on 16 vCPUs (AMD EPYC).", "r²SCAN DFPT permittivity and Born charges with their ground state (10 atoms, 144 k-points, 504-point k-mesh for the density and further k-points of its own for the field's response): 22 s on one H100 GPU.", "r²SCAN+rVV10 single point with Berry-phase polarisation, 13 runs (10 atoms, 252 k-points): 2.0 to 5.0 min each on 16 vCPUs (AMD EPYC), summing to 40 min.", "Together these used 12 vCPU-hours and 22 s of an H100."]}}